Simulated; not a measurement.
{"property": "binding of a point defect to a dislocation", "host": "Si", "host_structure": "diamond-cubic", "dislocation": "Frank partial of interstitial type", "burgers_vector": "1/3⟨111⟩, 3.14 Å long", "line": "⟨110⟩", "fault_plane": "{111}", "form": "5/7 ring, with every atom fourfold (rings as seen along the line)", "defect": "Hf in place of Si", "series": ["Substitutes for Si, and its vacancy, at the Frank partial of interstitial type in Si, by defect", "Hf in place of Si at the dislocations of Si, by dislocation", "Substitutional Hf at the Frank partial of interstitial type in diamond-cubic elements, by host"], "definition": "The defect's energy in the perfect crystal less that at its best place found at the core, each over the same cell without it, so that a positive value means attraction. The defect is defined by the atoms added and removed, and may take any shape. The main value has the Fermi level at the middle of each method's own gap, and on each side the charge that HSE06 makes stable there, among those found. The cores' own bands keep their filling.", "cell": "A periodic cell of 624 atoms, 15.4 Å long along the line, has two straight dislocations of opposite sign, joined by a ribbon of extrinsic stacking fault. Each lies 19 Å from the nearest other, and the cell was strained to cancel its mean stress, except along the line. One dislocation takes the defect.", "method": "Plane-wave PAW DFT in our DFT code, at 0 K, with no vibrations or spin–orbit coupling. Every run has a cutoff of 330 eV (the middle of its fade, and below the program's default for many elements) and Gaussian smearing of 0.01 eV. r²SCAN relaxed the structures, at its own lattice. The values in HSE06 and a dielectric-dependent r²SCAN hybrid (8.5% exact exchange, which is 1/ε∞ in r²SCAN) are single points on those. Each supercell's energy follows our DFT code's search for lower electronic states, magnetic ones included. The reference is a perfect supercell of 576 atoms with the same length along the line. Forces are under 0.02 eV/Å, at the k-point (¼, ¼, ¼). Charged cells have Kumagai and Oba's correction, with r²SCAN's static permittivity (a mean of 11.7), and the two cells are aligned by the potential at the atoms farthest from the cores. A charge counts only where our own test finds its carriers bound to the defect, and not spread through the cell or along a core. A carrier that only a hybrid's own relaxation would trap is missed.", "search": "At the core the learned potential PET-MAD made 66 relaxations, from unlike sites and from random leaps. At each charge of the main search another learned potential relaxed 46 starts. DFT relaxed 19 structures: the lowest of those and some sites picked for their strain or bonding, and at other charges its own lowest and some with a bond opened. The perfect crystal was searched likewise, with 11 in DFT.", "known_errors": "This kind of calculation missed its small check against measurements. In Si, r²SCAN binds neutral O 44% and neutral B 90% more strongly than measured, and neutral Au 53% more weakly, though measurements average over sites. A weaker check of sites, mostly against images of nitride alloys, passed with 9 of 10: in eight cases in GaN, AlN and diamond (four from one experiment) r²SCAN puts the solute on the observed side of the core, as its size alone would, and in GaN it picks the dislocation that gathers more Al, but not the one that gathers more Mg. Binding energies in other hosts, and the charge levels, are unchecked. In 15 repeats, a cell with 1.8 times the atoms changed r²SCAN's binding by 0.025 eV (3%) on average, and by up to 0.08 eV (20%) for a charged dopant in GaAs. In 5, a longer line changed it by 0.016 eV (1%) on average. In 29 random cases, two searches from different seeds, one twice as wide and neither with exchanges of atoms, gave main values within 0.05 eV in 25. For a vacancy and an interstitial in SiC they differed by 0.6 and 0.7 eV (19 and 66%). In 6 cases the energy at some charge differed by over 0.1 eV, so the other charges and the levels are less sure. On 67 bindings in 14 semiconductors, r²SCAN in VASP differed by 0.024 eV (2%) on average, and at most by 0.18 eV (43%), for Cu in InP. That leaves out five in which VASP ended in another spin state, and those in which it gave no value. In 58 tests of r²SCAN, PBEsol and RPBE on small cells, these settings gave forces within 0.5% of those at 600 eV with the default cores.", "charge": {"at_the_core": 0, "in_the_perfect_crystal": 0}, "binding_energy_eV": {"r²SCAN": 2.15, "HSE06": 2.15, "dielectric-dependent r²SCAN hybrid": 2.15}, "agreement": "All find attraction. They span 0.00 eV, or 0% of their mean size.", "by_charge": {"+2": {"r²SCAN at the core": "8 Si at 2.58–2.99 Å, 0.0 μB, but not stable while the clean core is neutral, so the core itself may hold these carriers", "r²SCAN in the perfect crystal": "9 Si at 2.57–3.16 Å, 0.0 μB, and metastable, as freeing carriers to a band gains 0.43 eV"}, "+1": {"r²SCAN at the core": "7 Si at 2.59–3.23 Å, 1.0 μB", "r²SCAN in the perfect crystal": "9 Si at 2.56–3.13 Å, 1.0 μB, and metastable, as freeing carriers to a band gains 0.43 eV"}, "0": {"r²SCAN at the core": "6 Si at 2.56–2.86 Å, 0.0 μB", "r²SCAN in the perfect crystal": "4 Si at 2.58–2.59 Å, 0.0 μB", "binding_eV": {"r²SCAN": 2.15, "HSE06": 2.15}}, "−2": {"r²SCAN at the core": "leaves electrons in a band", "r²SCAN in the perfect crystal": "leaves electrons in a band"}}, "charge_levels": {"about": "Transitions between the charges that count, in eV above the perfect crystal's valence edge, so with no shallow, hydrogen-like ones. HSE06 has only the charges that r²SCAN makes stable in or near its gap, at the core or in the crystal. The core's are given only within the window in which the clean core stays neutral, as judged by the clean array's bands and by opening a bond to trap two carriers.", "r²SCAN": {"crystal's_gap": 0.77, "in_the_perfect_crystal": "none found", "window": [0.16, 0.42], "at_the_core": "none found", "binding_eV_with_the_Fermi_level_at_the_window's_ends": [2.15, 2.15]}, "HSE06": {"crystal's_gap": 1.15, "in_the_perfect_crystal": "none found", "window": [0.19, 0.8], "at_the_core": {"+1/0": 0.26}, "binding_eV_with_the_Fermi_level_at_the_window's_ends": [2.23, 2.15]}}, "by_place": {"about": "r²SCAN's binding at each unlike place that it relaxed, with the charge 0 there and in the perfect crystal.", "columns": ["x from the core's middle (Å)", "y", "the clean site's volume (% over the crystal's)", "nearest atoms", "binding (eV)"], "rows": [[-1.4, -1.0, 5.0, "6 Si at 2.56–2.86 Å", 2.15], [-2.6, 0.0, 4.7, "5 Si at 2.54–2.78 Å", 2.05], [-3.6, -1.6, 5.0, "8 Si at 2.56–3.18 Å", 1.91], [-0.3, -0.6, -2.9, "6 Si at 2.56–2.81 Å", 1.75], [-0.4, 1.1, -3.9, "8 Si at 2.55–2.99 Å", 1.6], [-2.4, 2.3, 10.2, "5 Si at 2.57–3.17 Å", 1.24], [2.4, 1.4, -11.9, "7 Si at 2.55–3.02 Å", 1.02], [8.2, 10.2, 0.0, "4 Si at 2.58–2.59 Å", 0.04, "between the dislocations"]]}, "structures_in_r²SCAN": {"about": "Of the main states. Atoms are given in Å from the guest, with z along the line, and at the core y normal to {111}. The crystal's nearest neighbours are 2.36 Å apart. A Löwdin charge depends on its basis, and suits only a comparison of the two places.", "clean_core": {"period_ang": 3.85, "in_7.70_ang_of_line": {"rings_of_3_4_5_or_7_atoms": {"5": 4, "7": 6}, "atoms_without_their_four_usual_neighbours": {}}, "shortest_and_longest_bonds_ang": {"Si–Si": [2.26, 2.54]}, "least_and_greatest_bond_angle_deg": [86, 133]}, "at_the_core": {"ang_from_the_core's_middle": 1.8, "side": "away from the extra half-plane (stretched)", "clean_site's_Voronoi_volume_percent_over_the_crystal's": 5.0, "clean_site's_neighbours": {"Si": 4}, "electron's_potential_energy_at_the_clean_site_over_the_far_atoms'_eV": -0.25, "nearest_atoms": "6 Si at 2.56–2.86 Å", "ang_off_its_site": 0.71, "host_atoms_that_moved_over_0.3_bonds": 0, "Lowdin_charge_e": 0.63, "moment_added_to_the_cell_muB": 0.0, "atoms": ["Hf 0.00 0.00 0.00", "Si 1.64 0.79 1.80", "Si -1.74 1.12 -1.60", "Si -1.27 0.95 2.19", "Si -0.26 -2.69 0.15", "Si 1.56 0.61 -2.29", "Si 2.09 1.94 -0.24", "Si -0.52 -0.12 -3.27", "Si 3.26 -0.97 1.77", "Si 3.26 -1.03 -2.09", "Si -2.60 -3.18 0.16", "Si 0.69 -3.69 -1.78", "Si -3.61 0.18 2.15", "Si -3.87 0.16 -1.71", "Si 0.68 -3.60 2.12", "Si -1.36 3.45 2.05"]}, "in_the_perfect_crystal": {"nearest_atoms": "4 Si at 2.58–2.59 Å", "ang_off_its_site": 0.01, "host_atoms_that_moved_over_0.3_bonds": 0, "Lowdin_charge_e": 0.87, "moment_added_to_the_cell_muB": 0.0, "relaxation_volume_from_the_cell's_pressure_ang3": 14.7, "atoms": ["Hf 0.00 0.00 0.00", "Si 1.23 -0.87 2.10", "Si 1.23 -0.87 -2.10", "Si -2.43 -0.87 0.00", "Si 0.01 2.59 0.00", "Si 0.00 0.00 3.89", "Si 0.00 0.00 -3.89", "Si -3.38 0.00 1.96", "Si -1.12 3.19 1.96", "Si -3.38 0.00 -1.96", "Si -1.12 3.19 -1.96", "Si 2.27 3.19 0.00", "Si -2.25 -3.20 0.00", "Si 3.40 0.00 1.95", "Si 3.40 0.00 -1.95", "Si 1.14 -3.20 1.95", "Si 1.14 -3.20 -1.95"]}}, "run_times": ["r²SCAN relaxation of the host alone in the dipole's cell, with a search for lower electronic states, in our DFT code (624 atoms): 403 s on 32 vCPUs (AMD EPYC).", "a search of a defect's sites and shapes, with the learned potential PET-MAD, 2 runs (576 to 624 atoms): 353 to 361 s each on 16 vCPUs (Intel Xeon).", "r²SCAN relaxation of the defect in the dipole's cell, with a search for lower electronic states, in our DFT code, 19 runs (624 atoms): 48 to 173 s each on one H100.", "relaxations with a learned potential, and not DFT, 8 runs (576 to 624 atoms): 5 to 12 s each on one shared H100.", "r²SCAN relaxation of the host after the guest has left, in the dipole's cell, with a search for lower electronic states, in our DFT code (624 atoms): 33 s on one H100.", "HSE06 single point of the defect in the dipole's cell, with a search for lower electronic states, in our DFT code, 3 runs (624 atoms): 63 to 67 s each on one H100.", "HSE06 single point of the host alone in the dipole's cell, with a search for lower electronic states, in our DFT code (624 atoms): 51 s on one H200.", "r²SCAN relaxation of carriers that the clean core traps, in the dipole's cell, with a search for lower electronic states, in our DFT code, 2 runs (624 atoms): 420 to 443 s each on 32 vCPUs (AMD EPYC).", "dielectric-dependent r²SCAN hybrid single point of the defect in the dipole's cell, with a search for lower electronic states, in our DFT code (624 atoms): 85 s on one H100.", "dielectric-dependent r²SCAN hybrid single point of the host alone in the dipole's cell, with a search for lower electronic states, in our DFT code (624 atoms): 70 s on one H100.", "r²SCAN relaxation of the host alone in the perfect supercell, with a search for lower electronic states, in our DFT code (576 atoms): 321 s on 32 vCPUs (AMD EPYC).", "r²SCAN relaxation of the defect in the perfect supercell, with a search for lower electronic states, in our DFT code, 11 runs (576 atoms): 37 to 54 s each on one H100.", "HSE06 single point of the defect in the perfect supercell, with a search for lower electronic states, in our DFT code, 2 runs (576 atoms): 53 to 64 s each on one H100.", "HSE06 single point of the host alone in the perfect supercell, with a search for lower electronic states, in our DFT code (576 atoms): 47 s on one H100.", "dielectric-dependent r²SCAN hybrid single point of the defect in the perfect supercell, with a search for lower electronic states, in our DFT code (576 atoms): 70 s on one H100.", "dielectric-dependent r²SCAN hybrid single point of the host alone in the perfect supercell, with a search for lower electronic states, in our DFT code (576 atoms): 56 s on one H200."]}